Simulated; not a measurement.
{"formula": "Co5InGa4", "space_group": "P4/mmm", "property": "magnetic moments under pressure", "method": {"name": "r²SCAN, from cells of slightly less and more volume with the shape and atoms relaxed, at 0 K", "program": "dft", "known_error": "In our tests of r²SCAN on three strongly magnetic metals, the net moment's fall with pressure was within 12% of the measured one in two of them, but three times too small in YFe₂, and in 29 crystals whose d ln m/d ln V was 1 or more, another meta-GGA found no magnetic order in half, and typically differed by a factor of two in the rest."}, "notes": ["The remaining notes are on the crystal's structure and ground state.", "r²SCAN puts the magnetic metals Cr, Fe and Co too low in energy beside many of their compounds, so one that has been made can seem unstable, most of all where that element is among its competing phases.", "r²SCAN can give a metal moments that are too large, or that the real one lacks, and can choose the wrong order."], "caution": "The crystal's structure or ground state is in some doubt; see the notes after the results.", "structure": {"cell": {"a": 2.904, "c": 14.683}, "sites": [["Co", "1a", 0, 0, 0], ["Co", "2g", 0, 0, 0.1897], ["Co", "2g", 0, 0, 0.3793], ["In", "1d", 0.5, 0.5, 0.5], ["Ga", "2h", 0.5, 0.5, 0.0958], ["Ga", "2h", 0.5, 0.5, 0.2877]], "relaxed_in": "r²SCAN", "starting_structure": "a calculated one from the Alexandria database"}, "values": {"log_moment_slope_with_log_volume": 3.51, "hydrostatic_bulk_modulus_GPa": 156}, "ground_state": {"method": "r²SCAN", "program": "dft", "energy_above_hull_meV_per_atom": 50, "magnetic_order": "antiferromagnetic"}, "notes_on_the_results": {"notes": ["With 2% less and more volume (steps of 0.02 in ln V), and the shape and atoms relaxed, in the same magnetic order, the pressure changes by +3.30 and −2.95 GPa, which is a bulk modulus of 156 GPa. Each 1% of volume changes a by 0.35% and c by 0.29%.", "The integral of the spin density's size, which is 0.49 μB per atom, changes by −6.93% when squeezed and by +7.10% when stretched, so d ln m/d ln V is 3.51.", "The remaining notes are on the crystal's structure and ground state.", "In its magnetic order, a distortion strains the crystal by up to 1.7%, which is averaged out in the structure that is given."]}, "run_times": {"this_property": ["r²SCAN relaxation in a fixed cell, 6 runs (20 atoms, 364 k-points, spin-polarised): from 26 s (1 step) to 48 s (4 steps) on 16 vCPUs (AMD EPYC), summing to 4.1 min."]}}